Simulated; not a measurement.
{"material": "amorphous Ta₆₀Zr₃₂Si₈ oxide", "nominal_atomic_percent": {"O": 69.7, "Si": 2.42, "Ta": 18.18, "Zr": 9.7}, "how_its_cells_were_made": "The learned potential PET-MAD-S 1.6 cooled 6 melts of about 99 atoms (starting temperature 4000 to 4500 K) at 87 to 98 K/ps, with its pressure corrected to DFT's, to 45% of their starting temperature, and then to 300 K in a few ps. VASP, in r²SCAN+rVV10 without spin, then relaxed each glass's atoms and volume at 0 K. Springs kept the hot anions from pairing. So fast a quench leaves more disorder than a real glass has, and the composition may really crystallise or unmix.", "cell": "Number 6 of 6. One cell's values scatter about the glass's.", "atoms_in_the_cell": {"O": 69, "Si": 2, "Ta": 18, "Zr": 10}, "structure": {"method": "A learned potential's quench, last relaxed in r²SCAN+rVV10 by our DFT code.", "cubic_cell_side_angstrom": 10.964, "positions_angstrom": {"O": [[4.89, 5.09, 4.37], [3.3, 8.8, 7.14], [10.16, 3.75, 5.24], [10.88, 4.57, 10.28], [5.22, 5.38, 8.54], [5.04, 9.19, 9.03], [3.85, 2.72, 3.66], [5.27, 10.16, 3.42], [3.64, 8.08, 4.26], [7.23, 0.84, 8.16], [10.02, 6.11, 4.14], [0.88, 9.69, 6.32], [6.67, 10.43, 10.48], [5.92, 1.28, 4.89], [2.92, 3.8, 8.45], [9.81, 3.05, 2.62], [6.37, 3.81, 6.43], [4.08, 7.37, 10.59], [6.27, 2.91, 2.63], [7.4, 4.49, 4.35], [0.38, 4.81, 7.32], [7.63, 10.06, 4.3], [0.25, 6.99, 9.27], [3.7, 8.77, 1.69], [9.12, 10.9, 9.73], [6.77, 7.21, 7.36], [6.88, 7.44, 4.46], [8.78, 8.56, 8.69], [4.37, 2.49, 0.65], [3.23, 10.67, 5.15], [1.45, 9.44, 3.3], [1.98, 5.78, 10.96], [4.1, 10.96, 10.77], [10.34, 7.2, 6.79], [1.04, 7.86, 1.13], [0.77, 9.96, 8.82], [5.73, 4.91, 0.36], [3.12, 0.48, 2.35], [7.0, 9.09, 1.6], [1.78, 1.27, 10.0], [8.36, 5.73, 9.25], [10.21, 0.78, 5.8], [4.12, 3.12, 6.1], [5.24, 2.44, 9.05], [4.04, 0.34, 7.6], [1.77, 1.66, 6.6], [7.33, 2.21, 10.57], [10.19, 9.67, 0.39], [3.1, 6.12, 2.67], [5.55, 9.88, 6.02], [1.12, 10.96, 0.97], [8.14, 4.24, 1.03], [6.68, 7.73, 10.49], [8.47, 5.53, 6.38], [1.52, 2.82, 1.19], [10.01, 0.26, 2.91], [10.09, 1.94, 10.88], [9.64, 8.57, 2.88], [4.41, 6.48, 6.28], [9.23, 7.3, 0.23], [1.63, 6.97, 5.7], [10.57, 5.29, 1.63], [8.72, 3.08, 7.86], [10.54, 1.33, 8.5], [1.83, 4.77, 4.83], [7.76, 6.57, 2.2], [2.58, 6.71, 8.33], [8.28, 2.12, 4.89], [0.93, 1.91, 3.98]], "Si": [[6.16, 10.64, 4.7], [3.99, 10.14, 6.51]], "Ta": [[8.52, 1.67, 9.16], [2.88, 1.27, 0.63], [0.11, 5.68, 5.64], [8.58, 6.91, 7.86], [2.85, 7.07, 1.09], [10.78, 3.39, 0.91], [0.53, 0.42, 7.07], [7.78, 8.47, 3.15], [6.16, 3.17, 0.79], [10.93, 6.53, 0.13], [3.28, 6.34, 4.68], [0.14, 0.18, 10.19], [3.37, 9.89, 3.41], [4.7, 3.72, 7.88], [5.49, 3.1, 4.44], [0.02, 9.77, 2.19], [10.05, 1.73, 4.11], [8.39, 3.58, 6.09]], "Zr": [[8.81, 4.99, 2.94], [1.2, 8.15, 7.53], [8.29, 9.19, 10.52], [2.38, 2.81, 5.01], [4.54, 7.36, 8.3], [7.47, 5.99, 0.14], [5.21, 9.09, 0.18], [6.39, 6.0, 5.65], [1.49, 5.06, 8.92], [5.41, 0.35, 9.03]]}}, "density": {"method": "The volume that VASP's r²SCAN+rVV10 gave after the learned potential's quench.", "known_error": "It was 4% from the measured density (root mean square) in 45 oxide glasses and dense films.", "g_per_cm3": 6.71}, "thermal_conductivity": {"method": "Calculated by the harmonic theory of Allen and Feldman, in r²SCAN+rVV10 without spin, by our plane-wave PAW DFT code. That relaxed the cell's atoms again at its volume, to 0.003 eV/Å, and found its force constants by perturbation theory, at 500 eV and Γ. They were interpolated to 4×4×4 wavevectors, with the long-ranged forces of the Born charges. A mode's diffusivity sums its couplings to the others by the heat flux, and we gave that sum's delta function a Gaussian's standard deviation of 1.2 meV, which is four spacings of the lower half of the modes. The modes have Bose–Einstein statistics, and the structure is frozen at every temperature. Anharmonicity, the long free paths of sound waves, any electrons' heat and a film's interfaces are left out.", "known_error": "It usually reads low, and it failed its check on films. For about 55 bulk oxide glasses at room temperature, it gave a median 0.8 of the measured value, and 0.65 to 1.1 for eight in ten. About a quarter of those were measured as diffusivities, which we multiplied by our own heat capacities. For 19 oxide and nitride films the median was 0.8 too, but that range was 0.5 to 1.6, and it predicted the changes between one laboratory's films no better than assuming none. In–Zn and In–Ga–Zn oxides read 0.45 to 0.75, and no oxide of Hf or Zr could be checked. Other temperatures are nearly unchecked, and the cold values can be much lower still, as Si₃N₄'s was at 100 K.", "at_300_k_w_per_m_k": 0.733, "along_x_y_and_z_at_300_k_w_per_m_k": [0.743, 0.706, 0.751], "by_temperature_w_per_m_k": {"100 K": 0.368, "150 K": 0.503, "200 K": 0.604, "250 K": 0.678, "300 K": 0.733, "400 K": 0.805, "500 K": 0.847, "600 K": 0.873}}, "dielectric_response": {"method": "Perturbation theory in r²SCAN+rVV10 by our DFT code, on a shifted 2×2×2 mesh, with the ions' part from the harmonic modes at Γ. One soft mode can dominate that part in a cell.", "known_error": "These weren't themselves checked against measurements. In 356 oxide cells both constants were a median 2% above those of a method in VASP, whose static constant erred by about 25% against measured oxides. That one was 1.6 to 1.8 times too high for five of nine films with much La or Zr, and only 0.4 to 0.6 of the four highest measured constants, those of Nb₂O₅, SrTa₂O₆, LaLuO₃ and a bismuth borate.", "electronic_dielectric_constant": 4.3, "static_dielectric_constant": 19.3, "mean_born_charges_e": {"O": -2.47, "Si": 3.89, "Ta": 6.06, "Zr": 5.36}}, "run_times": ["r²SCAN+rVV10 relaxation, perturbation theory with a field and Allen–Feldman sums in our DFT code (99 atoms): 520 s on 16 vCPUs (AMD EPYC)."]}